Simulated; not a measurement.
{"formula": "ScMnNi", "space_group": "Imma", "property": "plasma frequency and Fermi velocity", "method": {"name": "r²SCAN", "program": "The DFT code and BoltzTraP2 26.3.1", "known_error": "In our tests on 28 metals, its plasma frequencies missed the measured ones by 13% in the median and were mostly too high, most of all in the magnets Fe and FeSn, at 1.7 and 2.6 times the measured."}, "notes": ["BoltzTraP2 interpolated the bands from 343 irreducible k-points. The sums over the Fermi surface are at 300 K, without spin–orbit coupling. The plasma frequency is Drude's, unscreened. All electrons are taken to have one mean free path λ, which isn't calculated. Correlations that make electrons heavier are left out.", "These are the figures of the magnetic order that is given, and can change much with that order.", "The remaining notes are on the crystal's structure and ground state.", "r²SCAN can give a metal moments that are too large, or that the real one lacks, and can choose the wrong order.", "r²SCAN's large moments on Mn made several metals' volumes over 5% too large in our tests."], "values": {"plasma_frequency_eV": 3.48, "rms_fermi_velocity_1e5_m_per_s": 3.53, "resistivity_times_mean_free_path_1e-16_ohm_m2": 15.8, "lowest_plasma_frequency_eV": 3.11, "highest_plasma_frequency_eV": 4.08, "resistivity_times_mean_free_path_along_best_axis_1e-16_ohm_m2": 10.7, "resistivity_times_mean_free_path_along_worst_axis_1e-16_ohm_m2": 22.1, "spin_polarisation_of_current_percent": 24}, "structure": {"cell": {"a": 5.188, "b": 5.074, "c": 6.846}, "sites": [["Sc", "4e", 0, 0.25, 0.6303], ["Mn", "4c", 0.25, 0.25, 0.25], ["Ni", "4a", 0, 0, 0]], "relaxed_in": "r²SCAN", "starting_structure": "a calculated one from the Alexandria database"}, "ground_state": {"method": "r²SCAN", "program": "dft", "energy_above_hull_meV_per_atom": 0, "magnetic_order": "ferromagnetic"}, "notes_on_the_results": {"notes": ["The plasma frequency is 4.08 eV along b, 3.17 along a and 3.11 along c, with a root mean square of 3.48.", "The resistivity times λ is 10.7 × 10⁻¹⁶ Ω m² along b, 19.5 along a and 22.1 along c, with a harmonic mean of 15.8.", "The mean plasma frequency is 2.74 eV for the majority spin and 2.14 eV for the minority spin, which add in squares. In these sums the two spins have 0.17 and 0.38 states per eV and atom, with root-mean-square velocities of 4.98 and 2.62 × 10⁵ m/s. With one relaxation time, the current's spin polarisation is 24%, in favour of the majority spin."]}, "run_times": {"this_property": ["r²SCAN single point with band energies, 3 runs (6 atoms, 10×10×10 k-mesh, spin-polarised): from 15 s (bands at 171 k-points) to 20 s (bands at 343 k-points) on 16 vCPUs (AMD EPYC), summing to 53 s.", "BoltzTraP2, band interpolation and Boltzmann transport, 2 runs (6 atoms, 13 bands): 11 s (171 irreducible k-points) and 11 s (343 irreducible k-points) on 4 vCPUs (Intel Xeon).", "Together these used 16 vCPU-minutes."]}}